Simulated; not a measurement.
{"formula": "VNiRh6", "space_group": "I4/mmm", "property": "orbital make-up of the electronic states", "method": {"name": "r²SCAN, with Löwdin's projections of the states", "program": "our DFT code", "known_error": "In our tests on 61 crystals, our DFT code and VASP agreed within 0.05 eV on a centre and 1 point on a share nine times in ten, but another choice of orbitals often changes a share by 10 to 60% of itself, and typically moves a centre by 0.1 eV, or by 0.3 for an early metal's d and 0.7 for a metal's p."}, "notes": ["Our DFT code projects the states on free atoms' orbitals, made orthogonal by Löwdin's method, and our own script averages over energy, so counts and shares are approximate.", "A shell's centre is the mean energy of the middle 80% of its filled states, over all its element's atoms, and its marks are the means around their 10% and 90% points. Its count includes its share of the bonds, so a formally empty shell has one too.", "Energies are from the Fermi level, and states are counted down to −12 eV, or −17 for V 3d. A shell may have gaps between its marks, so its centre is a mean and needn't be a level. Weight in a distant band can pull a mark far out, and the centre too.", "Densities of states are of both spins, and are converged to about 5%, except beside narrow peaks and in dips. Those at the Fermi level are averaged over about 0.1 eV, so beside a steep edge they take in its tail.", "The rest of the states lies in shells that aren't named, such as most elements' outer s, or in no orbital, as between the atoms. Most metals' empty p shells aren't projected on, so their neighbours' counts and shares take in part of that weight."], "structure": {"cell": {"a": 3.774, "c": 14.816}, "sites": [["V", "2a", 0, 0, 0], ["Ni", "2b", 0, 0, 0.5], ["Rh", "4e", 0, 0, 0.2546], ["Rh", "8g", 0, 0.5, 0.1184]], "relaxed_in": "r²SCAN", "starting_structure": "a calculated one from the Alexandria database"}, "values": {"filled_shells": {"V 3d": {"electrons_per_atom": 3.8, "centre_eV": -2.58, "lower_mark_eV": -5.0, "upper_mark_eV": -0.6}, "Ni 3d": {"electrons_per_atom": 8.7, "centre_eV": -2.13, "lower_mark_eV": -4.2, "upper_mark_eV": -0.8}, "Rh 4d": {"electrons_per_atom": 8.2, "centre_eV": -3.13, "lower_mark_eV": -5.4, "upper_mark_eV": -0.8}}, "states_at_the_fermi_level_per_eV_per_atom": 1.11, "mean_states_per_eV_per_atom_in_ranges_from_the_fermi_level": {"−1.5 to 0 eV": 1.31, "−0.3 to 0 eV": 0.96, "0 to 0.3 eV": 1.09, "0 to 1.5 eV": 1.14}, "shares_at_the_fermi_level_percent": {"Rh 4d": 78, "Ni 3d": 8, "V 3d": 8, "the rest": 6}, "states_at_the_fermi_level_per_eV_per_atom_of_its_element": {"V 3d": 0.72, "Ni 3d": 0.74, "Rh 4d": 1.15}}, "ground_state": {"method": "r²SCAN", "program": "our DFT code", "energy_above_hull_meV_per_atom": 27, "magnetic_order": "none"}, "notes_on_the_results": {"notes": ["Within 1.5 eV of the Fermi level the density of states, per eV and atom and averaged over about 0.1 eV, is highest (1.74) at −1.40 eV. Within 1.5 eV of the Fermi level it is lowest (0.83) at the upper end of that range."]}, "run_times": {"this_property": ["Our DFT code, r²SCAN single point with density of states (8 atoms, 10×10×10 k-mesh, 18×18×18 k-mesh for the density of states): 28 s on 16 vCPUs (AMD EPYC)."]}}